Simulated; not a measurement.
{"formula": "GaSe", "space_group": "P6_3/mmc", "property": "point defect", "of": {"defect": "I on Se's site"}, "method": {"name": "r²SCAN+rVV10 supercell at one k-point, searched from several starting structures in PBEsol, corrected for its size, and set against HSE06's band edges", "program": "VASP 6.6.1, with our DFT code for the band edges and the permittivity, and pydefect 0.10.1 for the correction", "known_error": "Twenty donors' levels were 0.15 eV from measured ones on average, but the seven deeper than 0.1 eV were 0.4 off and the worst 1.4; formation energies were 0.5 eV off for Schottky and Frenkel pairs, nearly all in halides, and a like calculation of neutral oxygen vacancies was 0.8 eV off."}, "notes": ["Charges from +1 to −1 were calculated, in a supercell of 56 atoms whose images lie 9.9 Å apart. There, at one mean-value k-point, away from Γ, VASP relaxed nine defect structures with PBEsol, and then, with r²SCAN+rVV10, the best at each charge that the defect held. A relaxation stops, often at its first step in the second functional, once it is predicted to gain under 4 meV more in the first or 8 meV in the second, and that gain is counted. One that runs out of steps may have up to 50 meV left. The size correction (after Kumagai and Oba) uses a static permittivity of 6.0 to 10.3 by axis.", "I₂ is taken as no richer than at 1000 K and 1 bar, and all else is at 0 K.", "The remaining notes are on the crystal's structure and ground state.", "The gap in r²SCAN+rVV10 is typically 20 to 30% too narrow, by our tests."], "caution": "Some of these results are doubtful; see the notes after them.", "structure": {"cell": {"a": 3.754, "c": 16.115}, "sites": [["Ga", "4f", "1/3", "2/3", 0.1745], ["Se", "4f", "1/3", "2/3", 0.6027]], "relaxed_in": "r²SCAN+rVV10", "starting_structure": "a measured one from the Crystallography Open Database"}, "values": {"host_band_gap_eV": 1.88, "stable_charges": [1, 0, -1], "transition_levels": [{"charges": "+1/0", "above_valence_band_eV": 1.32, "below_conduction_band_eV": 0.56}, {"charges": "0/-1", "above_valence_band_eV": 1.33, "below_conduction_band_eV": 0.54}], "formation_energy_with_fermi_level_at_valence_band_top_eV": {"+1": 0.47, "0": 1.79, "-1": 3.12}, "formation_energy_with_fermi_level_in_mid_gap_eV": 1.41, "growth_for_these_energies": {"favours_the_defect": "most", "chemical_potentials_from_elements_at_0_K_eV": {"I": -1.06, "Se": -1.35}, "in_equilibrium_with": ["elemental Ga", "I₂ gas at 1000 K and 1 bar"]}, "unpaired_electrons": {"+1": 0, "0": 1, "-1": 0}, "capture_of_a_carrier": {"charge_before": 0, "captures": "hole", "zero_phonon_line_eV": 1.32, "relaxation_energy_eV": 0.7, "mean_phonon_energy_meV": 15, "huang_rhys_factor": 46.6, "classical_barrier_to_nonradiative_capture_eV": 0.14, "emission_peak_if_radiative_eV": 0.62, "emission_width_at_300_K_eV": 0.46}}, "ground_state": {"method": "r²SCAN+rVV10", "program": "our DFT code", "energy_above_hull_meV_per_atom": 0, "magnetic_order": "none"}, "notes_on_the_results": {"notes": ["Aligned by the mean electrostatic potential, HSE06's valence-band top lies 0.19 eV below r²SCAN+rVV10's, and its conduction-band bottom 0.26 eV above r²SCAN+rVV10's, whose gap is 1.44 eV with the supercell's settings. Unless it is said below, a deep level stays put while those edges move, so its depth changes by that edge's shift.", "At a charge of +1, it has 3 Ga at 2.76 Å, where Se had 3 Ga at 2.46 Å. At a charge of 0, with one unpaired electron and 31% of the atoms' spin on one Ga, it has 2 Ga at 2.67 to 2.70 Å, where Se had 3 Ga at 2.46 Å (of which 1 Ga is now 3.40 Å away), and one Ga atom has moved 0.9 Å away from the defect's site. At a charge of −1, it has 2 Ga at 2.68 Å, where Se had 3 Ga at 2.46 Å (of which 1 Ga is now 3.86 Å away), and one Ga atom has moved 1.4 Å away from the defect's site.", "At a charge of 0 the defect can capture a hole from the valence-band top, which frees 1.32 eV. The atoms then move, by 6.1 amu^½ Å in mass-weighted distance, and give 0.70 eV to phonons, so the emission peaks at 0.62 eV. Of that relaxation, 0.05 eV is the correction for the cell's size, mostly for the ions' polarisation beyond it. The motion and its forces are only those within the cell. By the forces that set off that motion, the phonons' mean energy is 15 meV, and so the Huang–Rhys factor is 47. That makes the band 0.24 eV wide at half its height in the cold, and 0.46 eV at 300 K. The two states' parabolas cross 0.14 eV up, which is the classical barrier to capture without light. Any error in HSE06's gap passes into these energies. Stiff modes rule the phonons' mean energy, so the Huang–Rhys factor is a lower bound. In our tests in GaN, this method's emission peaks were 0.15 to 0.9 eV too low.", "The charge 0 is stable by only 0.01 eV, which is within this method's error, so it may not be stable at all. Only the nearest neighbours are listed, so longer bonds may be left out."]}, "run_times": {"this_property": ["Our DFT code, r²SCAN single point, 2 runs (8 atoms): 7 s (72 k-points) and 7 s (300 k-points) on 4 vCPUs (AMD EPYC).", "Our DFT code, r²SCAN single point with band energies, 3 runs (8 atoms): from 6 s (72 k-points, bands at 8 k-points) to 11 s (72 k-points, bands at 56 k-points) on 4 vCPUs (AMD EPYC), summing to 23 s.", "Our DFT code, HSE06 single point with band energies (8 atoms, 98 k-points, bands at 3 k-points): 51 s on 16 vCPUs (AMD EPYC).", "Our DFT code, r²SCAN DFPT Γ-point phonons, permittivity and Born charges with their ground state (8 atoms, 128 k-points, 432-point k-mesh for the density and further k-points of its own for the field's response): 32 s on 16 vCPUs (AMD EPYC).", "pydefect, finite-size charge corrections, 10 runs: 2 to 4 s each on 4 vCPUs (AMD EPYC), summing to 28 s.", "Its runs, timed or not, include those on the perfect crystal, and any on an element, but not those behind its hull of competing phases."]}}